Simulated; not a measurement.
{"formula": "CaCu(SeO3)2", "space_group": "C2/c", "property": "Bader charges", "method": {"name": "r²SCAN+U (U = 3 eV on Cu), with Bader's analysis of the density", "program": "our DFT code", "known_error": "In our tests on over 100 crystals, our DFT code's and VASP's mean charges of an element differed by 0.01 e in the median, and by about 0.3 e at most, in perchlorates, where our DFT code's match a calculation with all the electrons."}, "notes": ["A Bader charge is not an oxidation state: in a salt it's usually smaller, and in an alloy it also counts how the atoms share the space.", "Our own script averages the atoms' charges, and gives any maximum of the density on a bond between two like atoms of a non-metal or metalloid to those atoms.", "The remaining notes are on the crystal's structure and ground state.", "In our tests on ten oxides and oxychlorides of divalent Cu, the gap in r²SCAN with a U missed measured ones by 0.4 eV on average, and was from 1.0 too narrow to 0.4 too wide.", "r²SCAN+U can choose the wrong magnetic order, or give one to a crystal that really has none."], "structure": {"cell": {"a": 7.795, "b": 5.13, "c": 14.197, "beta": 89.73}, "sites": [["Ca", "4e", 0, 0.0666, 0.25], ["Cu", "4a", 0, 0, 0], ["Se", "8f", 0.1477, 0.4992, 0.098], ["O", "8f", 0.0476, 0.2044, 0.6117], ["O", "8f", 0.0271, 0.2926, 0.4132], ["O", "8f", 0.2037, 0.4285, 0.208]], "relaxed_in": "r²SCAN+U (U = 3 eV on Cu)", "starting_structure": "a calculated one from the Open Quantum Materials Database"}, "values": {"mean_charges_e": {"Ca": 1.68, "Cu": 1.18, "Se": 2.03, "O": -1.15}, "mean_basin_volumes_Å3": {"Ca": 12.2, "Cu": 10.9, "Se": 14.5, "O": 14.9}}, "ground_state": {"method": "r²SCAN+U", "program": "our DFT code", "energy_above_hull_meV_per_atom": 4, "magnetic_order": "antiferromagnetic"}, "run_times": {"this_property": ["Our DFT code, r²SCAN+U single point with Bader charges (40 atoms, 96 k-points, spin-polarised): 1.8 min on 16 vCPUs (AMD EPYC)."]}}